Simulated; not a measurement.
{"formula": "Cs3(B12H12)Br", "space_group": "R-3m", "property": "Bader charges", "method": {"name": "r²SCAN, with Bader's analysis of the density", "program": "our DFT code", "known_error": "In our tests on over 100 crystals, our DFT code's and VASP's mean charges of an element differed by 0.01 e in the median, and by about 0.3 e at most, in perchlorates, where our DFT code's match a calculation with all the electrons."}, "notes": ["A Bader charge is not an oxidation state: in a salt it's usually smaller, and in an alloy it also counts how the atoms share the space.", "Our own script averages the atoms' charges, and gives any maximum of the density on a bond between two like atoms of a non-metal or metalloid to those atoms.", "The remaining notes are on the crystal's structure and ground state.", "The gap in r²SCAN is typically 20 to 30% too narrow, by our tests."], "values": {"mean_charges_e": {"Cs": 0.87, "B": 0.5, "H": -0.65, "Br": -0.83}, "mean_basin_volumes_Å3": {"Cs": 38.1, "B": 6.7, "H": 11.3, "Br": 44.4}}, "structure": {"cell": {"a": 10.498, "c": 11.839}, "sites": [["Cs", "9d", 0.5, 0, 0.5], ["B", "18h", 0.0564, 0.9436, 0.3866], ["B", "18h", 0.0912, 0.9088, 0.5269], ["H", "18h", 0.0966, 0.9034, 0.3067], ["H", "18h", 0.1559, 0.8441, 0.5469], ["Br", "3a", 0, 0, 0]], "relaxed_in": "r²SCAN", "starting_structure": "a calculated one from the Materials Project"}, "ground_state": {"method": "r²SCAN", "program": "our DFT code", "energy_above_hull_meV_per_atom": 0, "magnetic_order": "none"}, "run_times": {"this_property": ["Our DFT code, r²SCAN single point with Bader charges (28 atoms, 5×5×5 k-mesh): 11 s on 16 vCPUs (AMD EPYC)."]}}